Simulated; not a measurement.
{"material": "amorphous Ga₅₂In₃₉Zn₉ oxide", "family": "amorphous oxide semiconductors", "design": {"base": "Ga", "second": "Zn", "second_percent": 9, "third": "In", "third_percent": 39, "fourth": null, "fourth_percent": 0}, "nominal_atomic_percent": {"Ga": 21.18, "In": 15.89, "O": 59.27, "Zn": 3.67}, "method": "One cell of this glass, which learned potentials quenched from the melt and DFT then relaxed. One cell's values scatter about the glass's. Springs kept the hot anions from pairing. So fast a quench leaves more disorder than a real glass has, and the composition may really crystallise or unmix. VASP then calculated the cells in r²SCAN+rVV10 at one k-point, without spin. A cell counts as relaxed if no force is over 0.15 eV/Å. A learned potential proposes how the ions follow a strain or a field, and directions in which it slides are pinned. That can leave one cell's modulus a fifth too high. The moduli are Voigt's averages, an upper bound. Neighbours are counted within 1.32 times the cation's usual distance to its three nearest anions, and their means are over the cations. The mean bond length averages each kind of bond's median. The formation energy is from the elements' crystals and molecules, whose runs had their own cutoff and k-meshes, with no correction. The electrons' responses are plain r²SCAN's. ε∞ is from our DFT code, by perturbation theory on a 3×3×3 mesh, with the cells as VASP had relaxed them. The ions' part of κ is VASP's, with Born charges from a finite field at one k-point. The spectrum is VASP's, of independent electrons on a 3×3×3 mesh, with the empty bands raised by HSE06's shift. Tauc's line is fitted where α is 30,000 to 200,000 per cm, and no gap is given where it ends well below the cells' lowest transitions. The index is at 633 nm, from our DFT code's ε∞, with that spectrum's dispersion.", "check_against_measurements": {"summary": "Against measurements on dense films and bulk glasses of oxides and oxynitrides, this method's mean error, and its root-mean-square error in a change, were: density 1% low and 5% (45 cases); Young's modulus 18% low and 21% (29 cases); index 1% high and 3% (34 cases); dielectric constant κ 3% low and 37% (76 cases); Tauc gap 13% low and 23% (31 cases, and 1 with no value). Over amorphous materials of all sorts, they were 1% high and 2% for 50 bond lengths, and 1% high and 13% for 53 coordination numbers. No formation energy or thermal conductivity was compared. Those cases had ε∞ from VASP's finite field at one k-point, so the index and κ with our DFT code's ε∞ haven't been compared with measurements.", "properties": {"density": {"bar": "met", "least_change_taken_as_resolved": "12%"}, "Young's modulus": {"bar": "missed, with an error in a change of 21% (23% among films), against a bar of 11% and 64% for predicting no change", "least_change_taken_as_resolved": "26%"}, "refractive index": {"bar": "missed, with an error in a change of 4.1% among films, against a bar of 3.5% and 19% for predicting no change", "least_change_taken_as_resolved": "7%"}, "dielectric constant κ": {"bar": "missed, with an error in a change of 37% (45% among films), against a bar of 15% and 90% for predicting no change", "least_change_taken_as_resolved": "57%"}, "mean bond length": {"bar": "missed, with an error in a change of 2.7% among films, against a bar of 2% and 22% for predicting no change", "least_change_taken_as_resolved": "4%"}, "mean coordination number": {"bar": "missed, with an error in a change of 13% (15% among films), against a bar of 10% and 69% for predicting no change", "least_change_taken_as_resolved": "17%"}}}, "atoms_in_the_cell": {"Ga": 22, "In": 16, "O": 61, "Zn": 4}, "density_g_per_cm3": 6.003, "youngs_modulus_gpa": 106.636, "mean_coordination": 4.976, "mean_bond_length_angstrom": 2.012, "formation_energy_ev_per_atom": -1.875, "static_dielectric_constant": 14.703, "refractive_index": 2.067, "bulk_modulus_gpa": 100.036, "shear_modulus_gpa": 40.321, "electronic_dielectric_constant": 4.07, "hse06_gap_between_levels_at_gamma_ev": 2.38, "failures": [], "structure_from_the_learned_potential": {"cubic_cell_side_angstrom": 10.897, "positions_angstrom": {"Ga": [[8.778, 7.152, 5.367], [2.101, 7.92, 2.124], [5.733, 5.404, 5.135], [4.998, 1.114, 9.54], [6.922, 6.952, 7.781], [3.484, 8.099, 4.966], [10.41, 2.719, 4.014], [7.186, 6.507, 2.718], [2.202, 0.17, 2.928], [6.938, 2.368, 1.005], [10.257, 7.39, 2.575], [7.882, 10.252, 1.946], [0.111, 3.772, 9.839], [4.607, 9.383, 7.429], [0.093, 2.429, 7.017], [9.116, 9.708, 7.31], [3.168, 3.805, 10.028], [2.628, 0.374, 5.877], [9.131, 4.576, 1.029], [9.614, 6.793, 9.351], [10.084, 1.635, 1.424], [7.415, 9.142, 9.923]], "In": [[10.48, 10.084, 4.566], [8.608, 1.547, 9.251], [3.518, 6.133, 7.367], [1.365, 0.744, 9.287], [5.833, 3.651, 7.787], [10.746, 9.451, 0.389], [1.529, 6.447, 10.422], [6.67, 9.603, 5.208], [3.019, 3.346, 5.195], [5.149, 8.97, 2.004], [8.859, 4.558, 7.016], [5.166, 6.255, 10.49], [1.711, 3.984, 2.328], [1.391, 8.704, 7.684], [3.449, 9.414, 10.11], [0.944, 5.92, 5.118]], "O": [[5.477, 5.633, 8.326], [2.64, 10.645, 7.627], [2.004, 7.6, 5.96], [8.936, 6.149, 2.169], [10.436, 1.005, 3.308], [3.475, 8.132, 8.295], [4.005, 10.707, 2.381], [6.696, 9.825, 0.571], [9.829, 5.633, 5.51], [1.437, 9.658, 1.956], [4.522, 4.394, 0.352], [8.263, 5.817, 8.626], [3.458, 4.321, 3.345], [1.627, 4.476, 0.345], [3.058, 5.544, 9.326], [3.517, 1.397, 4.585], [5.998, 7.12, 1.446], [10.19, 5.385, 10.556], [5.016, 3.877, 5.914], [9.577, 2.851, 10.648], [7.392, 7.653, 4.208], [6.205, 8.563, 6.952], [10.728, 0.573, 0.082], [6.645, 1.715, 10.171], [1.374, 9.568, 9.723], [1.671, 2.774, 9.457], [8.692, 7.912, 7.087], [7.705, 2.767, 7.618], [0.929, 3.83, 4.264], [0.46, 7.056, 8.725], [5.448, 2.199, 2.097], [9.155, 8.4, 10.149], [4.55, 6.718, 5.609], [3.286, 7.706, 0.439], [9.555, 2.629, 5.662], [7.227, 5.748, 6.213], [8.251, 1.155, 1.6], [7.38, 4.125, 1.012], [4.19, 9.689, 5.626], [8.62, 10.482, 5.635], [3.449, 0.642, 10.512], [10.592, 3.943, 8.003], [6.319, 5.072, 3.457], [10.179, 8.013, 4.352], [6.252, 0.825, 5.442], [8.115, 10.434, 8.699], [0.476, 7.53, 0.965], [3.633, 7.993, 3.167], [10.172, 3.398, 2.201], [6.366, 7.712, 9.489], [10.841, 9.766, 6.743], [2.007, 1.833, 2.036], [6.52, 10.102, 3.189], [2.232, 4.871, 6.391], [5.145, 10.265, 8.982], [4.35, 2.708, 8.858], [9.418, 9.261, 2.101], [1.123, 6.511, 3.072], [10.412, 1.159, 8.215], [1.654, 10.355, 4.56], [1.63, 1.972, 6.254]], "Zn": [[5.039, 4.21, 2.262], [7.917, 1.522, 5.878], [5.259, 0.997, 3.78], [3.796, 1.498, 1.339]]}}, "structure_relaxed_by_dft": {"cubic_cell_side_angstrom": 10.843, "positions_angstrom": {"Ga": [[8.714, 7.097, 5.356], [2.094, 7.88, 2.099], [5.702, 5.352, 5.107], [4.973, 1.091, 9.497], [6.866, 6.905, 7.762], [3.469, 8.052, 4.929], [10.345, 2.724, 3.994], [7.145, 6.459, 2.7], [2.189, 0.205, 2.908], [6.899, 2.393, 0.998], [10.214, 7.341, 2.573], [7.85, 10.241, 1.958], [0.123, 3.776, 9.787], [4.562, 9.358, 7.412], [0.122, 2.418, 6.978], [9.086, 9.676, 7.27], [3.143, 3.768, 9.976], [2.652, 0.336, 5.82], [9.083, 4.575, 0.995], [9.537, 6.791, 9.257], [10.074, 1.654, 1.419], [7.326, 9.136, 9.848]], "In": [[10.422, 10.02, 4.504], [8.587, 1.541, 9.229], [3.505, 6.092, 7.341], [1.367, 0.734, 9.247], [5.813, 3.61, 7.764], [10.669, 9.41, 0.387], [1.496, 6.42, 10.35], [6.61, 9.56, 5.197], [3.006, 3.313, 5.18], [5.132, 8.932, 1.994], [8.814, 4.516, 6.985], [5.139, 6.193, 10.452], [1.69, 4.042, 2.336], [1.384, 8.655, 7.634], [3.422, 9.352, 10.083], [0.93, 5.884, 5.115]], "O": [[5.442, 5.586, 8.29], [2.74, 10.562, 7.588], [1.991, 7.557, 5.921], [8.893, 6.121, 2.148], [10.415, 1.006, 3.286], [3.453, 8.072, 8.269], [3.971, 10.644, 2.291], [6.661, 9.796, 0.589], [9.765, 5.564, 5.461], [1.421, 9.624, 1.927], [4.5, 4.322, 0.354], [8.189, 5.744, 8.606], [3.448, 4.34, 3.36], [1.598, 4.449, 0.335], [3.048, 5.518, 9.297], [3.467, 1.372, 4.47], [5.94, 7.068, 1.445], [10.146, 5.404, 10.48], [4.99, 3.824, 5.894], [9.532, 2.871, 10.612], [7.339, 7.628, 4.183], [6.173, 8.524, 6.946], [10.635, 0.578, 0.043], [6.617, 1.718, 10.118], [1.354, 9.507, 9.667], [1.661, 2.754, 9.374], [8.683, 7.855, 7.097], [7.683, 2.739, 7.596], [0.943, 3.793, 4.284], [0.448, 7.017, 8.633], [5.424, 2.187, 2.099], [9.087, 8.395, 10.086], [4.539, 6.68, 5.583], [3.257, 7.645, 0.44], [9.51, 2.601, 5.646], [7.199, 5.726, 6.177], [8.223, 1.197, 1.615], [7.31, 4.167, 0.951], [4.202, 9.645, 5.569], [8.57, 10.417, 5.582], [3.397, 0.639, 10.441], [10.562, 3.945, 7.951], [6.332, 4.989, 3.446], [10.154, 7.937, 4.359], [6.184, 0.836, 5.462], [8.042, 10.416, 8.624], [0.459, 7.495, 0.963], [3.629, 7.942, 3.136], [10.125, 3.429, 2.205], [6.318, 7.656, 9.473], [10.813, 9.756, 6.693], [1.962, 1.866, 1.983], [6.472, 10.089, 3.192], [2.215, 4.832, 6.39], [5.174, 10.173, 8.996], [4.314, 2.672, 8.794], [9.387, 9.242, 2.15], [1.139, 6.425, 3.047], [10.368, 1.147, 8.174], [1.657, 10.253, 4.525], [1.688, 1.928, 6.273]], "Zn": [[5.004, 4.191, 2.263], [7.866, 1.511, 5.882], [5.252, 0.995, 3.75], [3.766, 1.524, 1.313]]}}, "run_times": ["r²SCAN response to a field in our DFT code, 4 runs (98 to 103 atoms): 24 to 29 s each on one H100."]}